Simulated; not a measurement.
{"formula": "Sb", "space_group": "R-3m", "property": "the elastic constants, and the bulk, shear and Young's moduli", "method": {"name": "small strains, starting from the crystal as relaxed in BEEF-vdW", "program": "VASP 6.6.1", "run_in": "BEEF-vdW", "as_run": ["VASP strained the relaxed crystal, in BEEF-vdW."], "by_quantity": ["bulk modulus: BEEF-vdW, Hill's mean"], "in_general": "The cell is strained slightly along each independent direction, its atoms are relaxed, and the elastic constants are read from the stresses, in the ground state's own method and magnetic order. The moduli are Hill's means for a dense polycrystal at 0 K. They say how a perfect crystal gives at first, and nothing of when it yields or breaks. Our DFT code, VASP or ABINIT gives the forces and stresses, and our own scripts fit the constants to them. Outside our DFT code they also relax the atoms, and they correct VASP's stress for its cutoff."}, "notes": ["VASP strained the relaxed crystal, in BEEF-vdW."], "caution": "Some of these results are doubtful; see the notes after them.", "values": {"bulk_modulus_in_GPa": 24, "shear_modulus_in_GPa": 16, "Young's_modulus_in_GPa": 39}, "structure": {"cell": {"a": 4.386, "c": 12.333}, "sites": [["Sb", "6c", 0, 0, 0.2285]], "relaxed_in": "BEEF-vdW", "starting_structure": "a measured one from the Crystallography Open Database"}, "notes_on_the_results": {"notes": ["Elastic constants in GPa (atoms relaxed under strains of about 2%, x along a and y in the plane of a and b): C₁₁ = 72.8, C₁₂ = 21.8, C₁₃ = 16.5, C₃₃ = 18.3, C₄₄ = 18.3, C₁₄ = −11.8.", "A polycrystal, by Hill's mean: bulk modulus 24.3 GPa, shear modulus 15.8 GPa, Young's modulus 39.0 GPa, Poisson's ratio 0.23. The crystal is so anisotropic that the mean is only a rough guide, since Reuss's and Voigt's bounds put the bulk modulus between 18.2 and 30.4 GPa and the shear modulus between 11.9 and 19.7 GPa."]}, "run_times": {"this_calculation": ["The learned potential PET-OMat, finite-difference Hessian to precondition DFT's relaxation, 4 runs (2 atoms): 8 to 9 s each on 4 vCPUs (Intel Xeon), summing to 33 s.", "VASP, BEEF-vdW relaxation in a fixed cell for the elastic constants, 4 runs (2 atoms, 19×19×19 k-mesh): from 6.4 min (3 steps) to 15 min (4 steps) on 16 vCPUs, summing to 40 min.", "Together these used 11 vCPU-hours."]}}